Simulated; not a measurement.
{"formula": "Ta3Ga", "space_group": "I-4", "property": "relaxed structure and formation energy", "method": {"name": "r²SCAN", "program": "dft", "known_error": "On alloys and other crystals with few anions or none in our tests, it missed measured formation enthalpies by 0.05 eV per atom and volumes by 1.5% on average. Its competing phases and elements may have used any of our builds. Put on one zero, their energies agreed within 0.13 meV per atom in nine of ten, but about one magnetic run in fifty ended in another state."}, "notes": ["A learned potential took the relaxation's first steps, and DFT finished it. No distortion of lower symmetry was looked for, except any that an order of spins or orbitals brings, so the crystal may be unstable against one.", "The values with spin–orbit coupling rest on a further run, with no atom moved. All the others leave it out.", "The hull is built from a list of measured and predicted phases of these elements, in the same method. Most of those were relaxed by a learned potential and then loosely by DFT, which in a few left the potential's cell as it was.", "In our tests the cohesive energies of 22 transition metals missed by 0.4 eV per atom on average, and a compound carries its elements' errors in proportion.", "The states at the Fermi level are averaged over about 0.1 eV.", "A label such as Ta1 counts that element's sites, in the structure's order.", "The formation energy is relative to bcc Ta and α-Ga."], "values": {"formation_energy_eV_per_atom": -0.18, "energy_above_hull_meV_per_atom": 54, "cohesive_energy_eV_per_atom": 6.86, "band_gap_eV": 0.0, "states_at_fermi_level_per_eV_per_atom": 0.71, "unenhanced_sommerfeld_coefficient_mJ_per_K2_per_mol_of_atoms": 1.67, "density_g_per_cm3": 14.63, "volume_Å3_per_atom": 17.38, "magnetic_order": "none", "formation_energy_with_spin_orbit_eV_per_atom": -0.189, "band_gap_with_spin_orbit_eV": 0.0, "states_at_fermi_level_with_spin_orbit_per_eV_per_atom": 0.72, "dimensions_of_bonding": 3, "is_polar": false, "nearest_neighbours_Å": {"Ta–Ga": 2.63}, "neighbours": {"Ta1": "4 Ga at 2.64 to 2.70 Å and 11 Ta at 2.90 to 3.68 Å", "Ta2": "2 Ga at 2.64 and 2.75 Å and 12 Ta at 2.72 to 3.46 Å", "Ta3": "3 Ga (1 at 2.63, 1 at 2.69 and 1 at 2.91 Å) and 11 Ta at 2.89 to 3.68 Å", "Ga": "9 Ta at 2.63 to 2.91 Å"}, "shortest_distances_of_other_pairs_Å": {"Ga–Ga": 3.88}, "lowest_mixture_of_other_formulas": [{"formula": "Ta2Ga", "space_group": "I4/mcm", "share_of_atoms": 0.75, "formation_energy_eV_per_atom": -0.308, "structure_is_from": "OQMD"}, {"formula": "Ta", "space_group": "P-42_1m", "share_of_atoms": 0.25, "formation_energy_eV_per_atom": -0.01, "lies_below_the_elements_reference": true, "structure_is_from": "the Materials Project"}], "energy_above_that_mixture_meV_per_atom": 54}, "structure": {"cell": {"a": 10.358, "c": 5.184}, "sites": [["Ta", "8g", 0.0169, 0.1445, 0.2318], ["Ta", "8g", 0.0826, 0.602, 0.0269], ["Ta", "8g", 0.19, 0.7134, 0.4907], ["Ga", "8g", 0.028, 0.2091, 0.727]], "relaxed_in": "r²SCAN", "before_relaxation": {"source": "a calculated one from the Alexandria database", "space_group": "I-4", "cell": {"a": 10.414, "c": 5.219}, "sites": [["Ta", "8g", 0.0165, 0.1449, 0.2269], ["Ta", "8g", 0.0819, 0.6025, 0.0283], ["Ta", "8g", 0.1902, 0.7132, 0.4901], ["Ga", "8g", 0.028, 0.2092, 0.7235]]}}, "notes_on_the_results": {"notes": ["Another structure of this formula, one from Alexandria in space group Cmcm, lies 5 meV per atom below the crystal, which counts as a tie, and its volume is about 2% smaller.", "No lower state came from starting with parallel or opposed spins."]}, "run_times": {"relaxation_and_ground_state": ["The learned potential PET-MAD, first guess at the structure, which DFT may not use (16 atoms): 15 s on 4 vCPUs (AMD EPYC).", "r²SCAN single point, 2 runs (16 atoms): 26 s (160 k-points, light settings) and 37 s (45 k-points, spin-polarised) on 4 vCPUs (Intel Xeon).", "r²SCAN single point, 11 runs (16 atoms): from 15 s (320 k-points) to 53 s (160 k-points, spin-polarised, light settings) on 16 vCPUs (Intel Xeon), summing to 5.6 min.", "r²SCAN relaxation (16 atoms, 160 k-points, 6 steps): 22 s on 16 vCPUs (Intel Xeon).", "r²SCAN single point with band energies (16 atoms, 160 k-points, bands at 166 k-points): 38 s on 16 vCPUs (Intel Xeon).", "r²SCAN single point with density of states (16 atoms, 81 k-points, 648-point k-mesh for the density of states): 23 s on 16 vCPUs (Intel Xeon).", "r²SCAN+SOC single point with density of states (16 atoms, 81 k-points, 648-point k-mesh for the density of states): 2.1 min on 16 vCPUs (Intel Xeon).", "Together these used 2.5 vCPU-hours."]}}